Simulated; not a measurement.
{"formula": "Mg3P2", "space_group": "Ia-3", "property": "orbital make-up of the electronic states", "method": {"name": "r²SCAN, with Löwdin's projections of the states", "program": "our DFT code", "known_error": "In our tests on 61 crystals, our DFT code and VASP agreed within 0.05 eV on a centre and 1 point on a share nine times in ten, but another choice of orbitals often changes a share by 10 to 60% of itself, and typically moves a centre by 0.1 eV, or by 0.3 for an early metal's d and 0.7 for a metal's p."}, "notes": ["Our DFT code projects the states on free atoms' orbitals, made orthogonal by Löwdin's method, and our own script averages over energy, so counts and shares are approximate.", "A shell's centre is the mean energy of the middle 80% of its filled states, over all its element's atoms, and its marks are the means around their 10% and 90% points. Its count includes its share of the bonds, so a formally empty shell has one too.", "Energies are from the valence-band top, and states are counted down to −17 eV. A shell may have gaps between its marks, so its centre is a mean and needn't be a level. Weight in a distant band can pull a mark far out, and the centre too.", "The shares of the highest filled and the lowest empty state are means over any states that are degenerate with them. Those within 0.3 eV can differ, since a flatter band nearby can outweigh that state.", "The remaining notes are on the crystal's structure and ground state.", "The gap in r²SCAN is typically 20 to 30% too narrow, by our tests."], "caution": "Some of these results are doubtful; see the notes after them.", "values": {"filled_shells": {"P 3p": {"electrons_per_atom": 5.1, "centre_eV": -1.65, "lower_mark_eV": -3.5, "upper_mark_eV": -0.4}}, "shares_within_0.3_eV_of_the_valence_band_top_percent": {"P 3p": 96, "the rest": 4}, "shares_within_0.3_eV_of_the_conduction_band_bottom_percent": {"P 3p": 3, "the rest": 97}, "shares_of_the_highest_filled_state_percent": {"P 3p": 98, "the rest": 2}, "shares_of_the_lowest_empty_state_percent": {"P 3p": 1, "the rest": 99}}, "structure": {"cell": {"a": 12.011}, "sites": [["Mg", "48e", 0.1038, 0.1362, 0.6299], ["P", "8a", 0, 0, 0], ["P", "24d", 0.2737, 0, 0.25]], "relaxed_in": "r²SCAN", "starting_structure": "a measured one from the Crystallography Open Database"}, "ground_state": {"method": "r²SCAN", "program": "our DFT code", "energy_above_hull_meV_per_atom": 0, "magnetic_order": "none"}, "notes_on_the_results": {"notes": ["The rest of the states lies in shells that aren't named, such as most elements' outer s, or in no orbital, as between the atoms. At the conduction-band bottom it is so large that the named shells are a poor description. Most metals' empty p shells aren't projected on, so their neighbours' counts and shares take in part of that weight."]}, "run_times": {"this_property": ["Our DFT code, r²SCAN single point with density of states (40 atoms, 3×3×3 k-mesh, 7×7×7 k-mesh for the density of states): 39 s on 16 vCPUs (AMD EPYC)."]}}